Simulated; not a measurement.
{"formula": "SrReO3", "space_group": "C2/m", "property": "refractive index and optical absorption", "method": {"name": "r²SCAN by independent particles, moved to HSE06's gap, without excitons, local fields, phonons or spin–orbit coupling", "program": "dft", "known_error": "In our tests on 54 crystals with direct gaps over 1.2 eV, it missed the refractive index measured below the gap by 3% on average, while Abbe numbers were about a quarter too high, and absorption near the edge was often only half the measured."}, "notes": ["The onsets share the error of HSE06's gap. In our tests on 150 semiconductors to which it gave 1 to 4 eV, HSE06 missed the measured gap by 0.3 eV on average, and was up to about 1 eV too narrow in ionic ones.", "Coordinates of k are in the reciprocal axes of the conventional cell."], "caution": "Some of these results are doubtful; see the notes after them.", "values": {"refractive_index_at_long_wavelengths": 2.27, "electronic_permittivity": 5.16, "refractive_index_at_589_nm": 2.47, "refractive_index_at_589_nm_by_polarisation": {"along b": 2.23, "at 22° from a": 2.32, "at 36° from c": 2.82}, "birefringence_at_long_wavelengths": 0.365, "birefringence_at_589_nm": 0.595, "abbe_number": null, "onset_of_direct_absorption_at_1_per_μm_eV": 2.27, "onset_above_band_gap_eV": 0.44, "onset_of_direct_absorption_at_10_per_μm_eV": 2.66, "direct_absorption_at_589_nm_per_μm": 0.12, "efficiency_of_an_ideal_solar_cell_0.5_μm_thick_by_direct_absorption_percent": 14.5}, "structure": {"cell": {"a": 12.711, "b": 5.758, "c": 4.3, "beta": 103.45}, "sites": [["Sr", "4i", 0.1593, 0, 0.2036], ["Re", "4i", 0.4338, 0, 0.2721], ["O", "4g", 0, 0.2854, 0], ["O", "8j", 0.1585, 0.2625, 0.688]], "relaxed_in": "r²SCAN", "starting_structure": "a guess, made by putting other elements into another crystal's structure, and relaxing or resizing it with learned potentials"}, "ground_state": {"method": "r²SCAN", "program": "dft", "energy_above_hull_meV_per_atom": 0, "magnetic_order": "none"}, "notes_on_the_results": {"notes": ["Every transition is moved up by 0.92 eV, which makes the least direct gap 1.84 eV, as in HSE06. That is also its band gap.", "The transition across r²SCAN's least direct gap, at the zone-boundary point k = (0, 0, 0.5), is forbidden or nearly so: its Kane energy 2|p|²/m is under 0.01 eV. No transition at that point up to 3.0 eV higher has a mean Kane energy of 1 eV.", "Direct absorption that is under 1 per μm, but can still matter in a thick piece, begins at the least direct gap of 1.84 eV.", "Some polarisation reaches 1 per μm at 2.26 eV, and at 2.50 eV all of them do, a spread of 0.25 eV. The first polarisation lies at 13° from c and the last along b, 90° apart.", "Up to 9 eV, the mean ε₂, smoothed by 0.1 eV, has 5 peaks, of which the lowest in energy and the most prominent are 1.4 at 2.6 eV, 6.0 at 3.8 eV, 3.7 at 5.2 eV and 5.8 at 6.7 eV.", "Light of 589 nm lies above the direct gap, so the index there is the real part of a complex one, which we haven't tested and which can change fast with the wavelength. The mean index rises by 0.0899 from 656 to 486 nm, for an Abbe number of 16.4, which doesn't count, since the crystal absorbs at or near those wavelengths.", "Sunlight (AM1.5G) offers 18.6 mA/cm² above the band gap of 1.84 eV, of which a film 500 nm thick on a mirror, with no reflection at its front, absorbs 10.3. With only the radiative loss of a perfect absorber with that gap, a film's efficiency would be 14.5%. That is as uncertain as the absorption near the edge.", "The shift exceeds the gap that it corrects, so the strength of the absorption near the edge is uncertain. If p, d or f levels of Re form a band edge, spin–orbit coupling mixes them, which can brighten a weak or forbidden transition, though not one that parity forbids, and can shrink the spread between polarisations.", "Spin–orbit coupling, which is left out, narrows the least direct gap by 0.05 eV, and may move the onsets by as much.", "The remaining notes are on the crystal's structure and ground state.", "At its size, the gap in r²SCAN is typically 20 to 40% too narrow, by our tests, and can be under half the real one."]}, "run_times": {"this_property": ["HSE06 single point with band energies (10 atoms, 100 k-points, bands at 5 k-points): 26 s on 16 vCPUs (Intel Xeon).", "r²SCAN single point with independent-particle optics (10 atoms, 216 k-points, 108-point k-mesh for the optics, 96 bands, k·p interpolation between the k-points): 88 s on 4 vCPUs (Intel Xeon).", "r²SCAN single point with independent-particle optics (10 atoms, 216 k-points, 1 k-point for the optics, 34 empty bands): 29 s on 4 vCPUs (Intel Xeon).", "Together these used 15 vCPU-minutes."]}}